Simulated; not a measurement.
{"formula": "RhSbAs", "space_group": "P2_1/c", "property": "Seebeck coefficient against doping and temperature", "of": {"carriers": "holes"}, "method": {"name": "Boltzmann equation at a constant relaxation time, on r²SCAN's bands with spin–orbit coupling", "program": "The DFT code and BoltzTraP2 26.3.1", "known_error": "In our tests on 18 doped crystals with gaps under 1 eV in r²SCAN, it missed 76 measured coefficients by 24 μV/K in the median, and nine in ten by under 100."}, "notes": ["BoltzTraP2 interpolated the bands from 569 k-points that symmetry leaves distinct, and misses further points near the edges by about 2 meV.", "Each mass is that of one parabolic band with as many holes and the same conductivity or Seebeck coefficient. Those are of the holes alone, and count the undoped crystal's own among them.", "The values without an axis are for grains of all orientations side by side. In so low a symmetry the axes are the conductivity's principal ones, which are found anew at each doping and temperature.", "While one sign of carrier conducts, the coefficient depends on how the relaxation time changes with energy, and not on its length. The second set of values has scattering in proportion to the density of states, which in doped crystals missed measurements by more, nearly always falling short, and sometimes had the wrong sign.", "Doping only moves the Fermi level in the static crystal's bands, which is crude at 10²¹ per cm³. Phonon drag and polarons are left out, and whether the crystal can be so doped or so heated isn't calculated."], "caution": "Some of these results are doubtful; see the notes after them.", "values": {"net_doping_per_cm3": [1e+18, 1e+19, 1e+20, 1e+21], "seebeck_coefficient_microvolt_per_K": {"300 K": [551, 356, 180, 60], "600 K": [152, 412, 270, 104], "900 K": [50, 129, 293, 140]}, "seebeck_coefficient_with_scattering_by_density_of_states_microvolt_per_K": {"300 K": [454, 265, 112, 20], "600 K": [-31, 293, 190, 47], "900 K": [-35, 24, 205, 77]}, "seebeck_coefficient_by_axis_microvolt_per_K": {"best conducting": {"300 K": [546, 351, 174, 54], "600 K": [175, 409, 262, 100], "900 K": [76, 151, 288, 135]}, "second": {"300 K": [559, 364, 186, 62], "600 K": [145, 415, 274, 102], "900 K": [68, 145, 294, 135]}, "third": {"300 K": [553, 359, 185, 74], "600 K": [96, 415, 288, 123], "900 K": [-47, 46, 302, 160]}}, "conductivity_over_relaxation_time_1e18_per_ohm_m_s": {"300 K": [0.066, 0.66, 6.6, 60], "600 K": [0.28, 0.68, 6.2, 53], "900 K": [2.0, 2.0, 5.7, 46]}, "conductivity_over_relaxation_time_by_axis_1e18_per_ohm_m_s": {"best conducting": {"300 K": [0.11, 1.1, 10, 86], "600 K": [0.41, 1.0, 9.3, 76], "900 K": [2.7, 2.9, 8.2, 65]}, "second": {"300 K": [0.064, 0.65, 6.7, 67], "600 K": [0.3, 0.71, 6.4, 57], "900 K": [2.0, 2.1, 6.0, 48]}, "third": {"300 K": [0.027, 0.27, 2.7, 28], "600 K": [0.14, 0.31, 2.8, 27], "900 K": [1.1, 1.1, 2.8, 24]}}, "undoped_seebeck_coefficient_microvolt_per_K": {"300 K": 57, "600 K": 52, "900 K": 41}, "undoped_seebeck_coefficient_with_scattering_by_density_of_states_microvolt_per_K": {"300 K": -272, "600 K": -107, "900 K": -41}, "undoped_seebeck_coefficient_by_axis_microvolt_per_K": {"best conducting": {"300 K": 129, "600 K": 77, "900 K": 68}, "second": {"300 K": -45, "600 K": 46, "900 K": 59}, "third": {"300 K": 79, "600 K": -7, "900 K": -58}}, "undoped_conductivity_over_relaxation_time_1e18_per_ohm_m_s": {"300 K": 0.0019, "600 K": 0.27, "900 K": 1.9}, "undoped_conductivity_over_relaxation_time_by_axis_1e18_per_ohm_m_s": {"best conducting": {"300 K": 0.0027, "600 K": 0.39, "900 K": 2.7}, "second": {"300 K": 0.0021, "600 K": 0.29, "900 K": 2.0}, "third": {"300 K": 0.00082, "600 K": 0.13, "900 K": 1.1}}, "undoped_carriers_of_each_sign_per_cm3": {"300 K": 1.4e+16, "600 K": 2.3e+18, "900 K": 1.9e+19}, "fermi_level_below_the_valence_band_top_eV": {"300 K": [-0.09, -0.03, 0.05, 0.2], "600 K": [-0.19, -0.13, 0.0, 0.18], "900 K": [-0.21, -0.19, -0.07, 0.15]}, "conductivity_mass_in_electron_masses": {"300 K": [0.43, 0.43, 0.43, 0.47], "600 K": [0.45, 0.45, 0.46, 0.53], "900 K": [0.52, 0.52, 0.53, 0.61]}, "seebeck_mass_in_electron_masses": {"300 K": [1.6, 1.6, 1.7, 2.0], "600 K": [1.8, 1.8, 1.9, 1.9], "900 K": [1.9, 1.9, 1.9, 1.8]}, "highest_power_factor_over_relaxation_time_1e10_W_per_m_K2_s": {"300 K": 27, "600 K": 65, "900 K": 92}, "doping_at_that_power_factor_per_cm3": {"300 K": 4e+20, "600 K": 5e+20, "900 K": 7e+20}, "seebeck_coefficient_at_that_power_factor_microvolt_per_K": {"300 K": 96, "600 K": 150, "900 K": 167}, "with_a_coefficient_of_at_least_100_microvolt_per_K": {"highest_power_factor_over_relaxation_time_1e10_W_per_m_K2_s": {"300 K": 26}, "doping_at_that_power_factor_per_cm3": {"300 K": 4e+20}, "seebeck_coefficient_at_that_power_factor_microvolt_per_K": {"300 K": 101}}, "gap_of_these_bands_eV": 0.38}, "structure": {"cell": {"a": 6.384, "b": 6.352, "c": 6.433, "beta": 114.83}, "sites": [["Rh", "4e", 0.2152, 0.008, 0.2062], ["Sb", "4e", 0.3445, 0.6285, 0.134], ["As", "4e", 0.1524, 0.1368, 0.8252]], "relaxed_in": "r²SCAN", "starting_structure": "a calculated one from the Materials Project"}, "ground_state": {"method": "r²SCAN", "program": "dft", "energy_above_hull_meV_per_atom": 0, "magnetic_order": "none"}, "notes_on_the_results": {"notes": ["The undoped crystal's own electrons and holes change the coefficient by 10 μV/K or more up to 10¹⁹ per cm³ at 600 K and up to 10²⁰ at 900 K, and the second set's often at heavier doping and lower temperature too. Those values hang on the gap, and on giving electrons and holes the same relaxation time. r²SCAN usually makes a gap too narrow. HSE06 gives these bands a gap of 0.59 eV.", "The bands have a gap of 0.38 eV, against a gap of 0.41 eV without spin–orbit coupling.", "Within 0.3 eV of their top, the valence bands have maxima at a point near k = (0.38, 0, 0.27) (2 valleys), at a point near k = (0.39, 0.5, −0.57) (2 valleys, 0.03 eV lower), at a point near k = (0.39, 0.5, −0.6) (2 valleys, 0.08 eV lower) and at a point near k = (0.53, 0.37, −0.12) (4 valleys, 0.15 eV lower). Here k is in the reciprocal axes of the conventional cell. Valleys with a barrier of under 15 meV between them count as one.", "The undoped values hang on the gap, and the coefficient above all on the assumption that electrons and holes have the same relaxation time. At 300, 600 and 900 K the two sets disagree even in its sign, so the bands alone don't settle it. At 300 K they hold only for a perfect crystal, since a real one's defects can outnumber so few carriers.", "The highest power factor is sought among the dopings of 10¹⁷ to 10²¹ per cm³ that give the coefficient the carriers' own sign, and leave the Fermi level within 0.5 eV of the gap. At 300 K its coefficient is under 100 μV/K in size, so the carriers' own conduction of heat would leave a poor thermoelectric.", "The remaining notes are on the crystal's structure and ground state.", "In r²SCAN, a gap as narrow as this crystal's is often half the real one, or less."]}, "run_times": {"this_property": ["r²SCAN+SOC single point with band energies (12 atoms, 72 k-points, bands at 60 k-points): 2.9 min on 4 vCPUs (Intel Xeon Platinum 8259CL).", "r²SCAN+SOC single point with band energies, 2 runs (12 atoms, 72 k-points): 31 s (bands at 143 k-points) and 57 s (bands at 144 k-points) on 16 vCPUs.", "r²SCAN+SOC single point with band energies, 2 runs (12 atoms, 72 k-points, bands at 129 k-points): 4 s each on one H100 GPU.", "BoltzTraP2, band interpolation and Boltzmann transport (12 atoms, 11 bands, 569 irreducible k-points): 8 s on 4 vCPUs (Intel Xeon).", "BoltzTraP2, band interpolation and search for valleys (12 atoms, 11 bands, 569 irreducible k-points): 5 s on 4 vCPUs (Intel Xeon).", "Together these used 36 vCPU-minutes and 8 s of an H100."]}}